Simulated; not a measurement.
{"formula": "FrYbCoSe3", "space_group": "Cmcm", "property": "electric field gradients and quadrupole couplings", "method": {"name": "r²SCAN+rVV10", "program": "dft", "known_error": "In our tests on 74 crystals, none a known magnet or with a U, 83 quadrupole couplings lay typically 10% from the measured ones, but small ones can be far off, and in four salts with nearly degenerate d orbitals Fe's Mössbauer splittings were mostly 1.6 to 3 times too large."}, "notes": ["The gradients are for atoms at rest. Vzz is the tensor's principal value of largest size. A coupling is the size of eQVzz/h, for the isotope's tabulated quadrupole moment Q (Stone, IAEA, INDC(NDS)-0833, 2021). A site's number counts its element's sites in the structure's order.", "Spin–orbit coupling is left out, which can move the gradients at and beside Yb. In our tests it moved some heavy elements' by next to nothing, and Bi's in Bi₂Se₃ by over half.", "We haven't compared a gradient at Fr with measurement, so the known error doesn't cover it.", "The remaining notes are on the crystal's structure and ground state.", "One compound that might be among its lowest competing phases, FrYb₃Se₅ (structure by analogy, space group Pnma, with 36 atoms in its primitive cell), went uncalculated, so the energy above the hull may be too low.", "Nearly all the compounds of Fr from which the hull is built are copies of like elements' compounds, so a missing competing phase is likelier than usual.", "r²SCAN binds trivalent Yb too weakly, by about 0.6 eV for each Yb atom beyond its usual error, and divalent YbCl₂ by 0.4, in our tests against measurement. It also puts Yb's filled 4f levels too high, which narrows the gap of a compound of divalent Yb or closes it.", "r²SCAN+rVV10 can give a metal moments that are too large, or that the real one lacks, and can choose the wrong order."], "caution": "Some of these results are doubtful; see the notes after them.", "structure": {"cell": {"a": 4.036, "b": 16.201, "c": 10.794}, "sites": [["Fr", "4c", 0, 0.2633, 0.25], ["Yb", "4a", 0, 0, 0], ["Co", "4c", 0, 0.539, 0.25], ["Se", "4c", 0, 0.9523, 0.25], ["Se", "8f", 0, 0.3838, 0.5629]], "relaxed_in": "r²SCAN+rVV10", "starting_structure": "a guess, made by putting other elements into another crystal's structure, with its cell estimated from like compounds, by learned potentials and a fit to DFT's volumes"}, "values": {"sites": {"Fr": {"Vzz_1e21_V_per_m2": 17.6, "asymmetry": 0.67}, "Yb": {"Vzz_1e21_V_per_m2": null}, "Co": {"Vzz_1e21_V_per_m2": -2.38, "asymmetry": 0.62, "isotope": "59Co", "quadrupole_coupling_size_MHz": 24.2, "highest_NQR_line_MHz": 4.97}, "Se1": {"Vzz_1e21_V_per_m2": 8.75, "asymmetry": 0.52}, "Se2": {"Vzz_1e21_V_per_m2": 7.74, "asymmetry": 0.17}}}, "ground_state": {"method": "r²SCAN+rVV10", "program": "dft", "energy_above_hull_meV_per_atom": 0, "magnetic_order": "ferrimagnetic", "kind_of_order_is_decided_in_this_method": false}, "notes_on_the_results": {"notes": ["In 10²¹ V/m², Vzz comes out as −2.42 (asymmetry 0.27) at Yb. That isn't given as a value, since the f shell may be partly filled, and this calculation can't be relied on for which of its orbitals are filled.", "By Löwdin's projections, Co's d orbitals hold 7.48 electrons, and dxy + dx²−y² − (dxz + dyz)/2 − dz² is −0.13, with z along the axis of Vzz. These counts move charge from anions to cations, so they compare only between sites with like neighbours, and to about 0.03 electron. A positive imbalance makes Vzz more positive, but uneven p orbitals, which aren't counted, often outweigh it.", "At Fr, Se1 and Se2, a coarser mesh of k-points may change the gradient by up to a quarter, or by 0.04 × 10²¹ V/m² where it is small.", "The gradients are those of the magnetic state, whose order, uneven filling of the orbitals or slight distortion can give a site a gradient or an asymmetry that the structure's symmetry forbids. Where it makes a site's atoms differ, the largest is given. Vzz runs from −2.38 to +0.60 at Co and from +7.23 to +7.74 at Se2. An NQR line leaves out the hyperfine field of that order, which would split it.", "The remaining notes are on the crystal's structure and ground state.", "The magnetic order is undecided, since the lowest states are too close to rank with confidence.", "In its magnetic order, a distortion shifts atoms by up to 0.03 Å, which is averaged out in the structure that is given.", "With an open 4f shell on Yb, the crystal may really have a gap: in our tests r²SCAN left none in NaYbS₂, to which HSE06 gave 2.2 eV."]}, "run_times": {"this_property": ["r²SCAN+rVV10 single point with electric field gradients (24 atoms, 288 k-points, spin-polarised): 58 min on 16 vCPUs (Intel Xeon).", "r²SCAN+rVV10 single point with electric field gradients (24 atoms, 126 k-points, spin-polarised): 6.8 min on 32 vCPUs (Intel Xeon).", "r²SCAN+rVV10 single point (24 atoms, 144 k-points, spin-polarised): 19 min on 16 vCPUs (Intel Xeon).", "Together these used 24 vCPU-hours."]}}